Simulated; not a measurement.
{"formula": "In2Ga3As3S3", "space_group": "Pmm2", "property": "lattice thermal conductivity", "of": {"temperature_K": 600}, "method": {"name": "the phonons' Boltzmann equation with three-phonon, four-phonon and isotope scattering, and wave-like tunnelling between branches, on forces from r²SCAN+rVV10", "program": "The DFT code, phono3py 4.13 and FourPhonon 1.3, with our own scripts for the force constants", "known_error": "In our test of r²SCAN near 300 K on 7 crystals with such strongly damped phonons, it was typically a factor of 1.4 from the measured value, and mostly too low."}, "notes": ["In and Ga are ordered here on sites with like surroundings, over which a real sample may mix them at random. The conductivity is the ordered model's. Scattering by disorder is left out, so the disordered alloy's may be several times lower, above all where it mixes unlike masses.", "The conductivity is a mean over directions, for the perfect lattice as it is at 0 K, whether or not that survives to this temperature.", "The force constants were fitted to the forces in 128 randomly displaced supercells, with Born charges found by perturbation theory with r²SCAN.", "The strongest bonds set the cubic forces' share, which says little of a loosely held atom.", "The carriers' medians are weighted by the heat that each mode carries, and that of the free path needn't be the product of the other two. These medians follow whichever modes still carry the heat, so more scattering can raise them.", "The carriers' speed along a direction is only its part that way, and the figures that name no direction are of the mean.", "Branches are counted from the lowest at each wavevector.", "The phonons' mesh has 825 wavevectors, and a listed mode's share of the heat is that of all its equivalent wavevectors together. The modes nearest Γ also stand for the longer waves that the mesh misses, so their shares, and those of the lowest frequencies, depend on the mesh. The four-phonon rates are sampled at random, so the lifetime and share of a mode that is scattered mostly that way can be far off.", "Tunnelling between branches is in the conductivity, and is left out of the shares of the heat and of the medians.", "An element's sites are numbered in the order in which the structure lists them.", "Wavevectors q are in the reciprocal axes of the conventional cell.", "The remaining notes are on the crystal's structure and ground state.", "The gap in r²SCAN+rVV10 is typically 20 to 30% too narrow, by our tests."], "caution": "Some of these results are doubtful; see the notes after them.", "values": {"conductivity_W_per_m_K": 1.9, "conductivity_by_axis_W_per_m_K": {"a": 3.1, "b": 1.0, "c": 1.5}, "isotopically_pure_conductivity_W_per_m_K": 1.9, "conductivity_in_100_nm_grains_W_per_m_K": 1.5, "conductivity_by_axis_within_one_100_nm_grain_W_per_m_K": {"a": 2.6, "b": 0.85, "c": 1.2}, "frequency_below_which_heat_is_carried_in_100_nm_grains_cm-1": {"50%": 58, "90%": 146}, "percent_of_heat_by_the_lowest_three_branches_in_100_nm_grains": 47, "lattice_thermal_diffusivity_mm2_per_s": 1.1, "isochoric_heat_capacity_MJ_per_m3_K": 1.66, "heat_carriers": {"median_free_path_nm": 14, "median_speed_km_per_s": 1.9, "median_lifetime_ps": 9.0, "percent_of_heat_capacity_that_carries_half_the_heat": 1.9}, "heat_carriers_along_the_best_direction": {"median_speed_km_per_s": 1.6, "median_lifetime_ps": 6.4, "percent_of_heat_capacity_that_carries_half_the_heat": 1.8}, "heat_carriers_along_the_worst_direction": {"median_speed_km_per_s": 1.2, "median_lifetime_ps": 11, "percent_of_heat_capacity_that_carries_half_the_heat": 0.61}, "frequency_below_which_heat_is_carried_cm-1": {"50%": 50, "90%": 122}, "percent_of_heat_by_frequency_cm-1": {"0 to 20": 13, "20 to 40": 25, "40 to 60": 23, "60 to 80": 13, "80 to 100": 11, "100 to 120": 5, "120 to 140": 1, "140 to 160": 2, "160 to 180": 2, "over 180": 4}, "percent_of_heat_by_branch": {"1": 24, "2": 23, "3": 9, "4": 4, "5": 5, "6": 3, "7 to 33": 33}, "modes_that_carry_the_most_heat": [{"branch": 2, "at": "q = (1/15, 0, 0)", "equivalent_wavevectors": 2, "frequency_cm-1": 16, "speed_km_per_s": 2.8, "lifetime_ps": 65, "percent_of_heat": 2.1}, {"branch": 3, "at": "q = (0, 0, 1/11)", "equivalent_wavevectors": 2, "frequency_cm-1": 21, "speed_km_per_s": 3.8, "lifetime_ps": 37, "percent_of_heat": 2.1}, {"branch": 2, "at": "q = (1/15, 0, 1/11)", "equivalent_wavevectors": 4, "frequency_cm-1": 17, "speed_km_per_s": 2.2, "lifetime_ps": 57, "percent_of_heat": 1.9}, {"branch": 1, "at": "q = (1/15, 1/5, 1/11)", "equivalent_wavevectors": 8, "frequency_cm-1": 17, "speed_km_per_s": 2.0, "lifetime_ps": 38, "percent_of_heat": 1.8}, {"branch": 1, "at": "q = (0, 0, 1/11)", "equivalent_wavevectors": 2, "frequency_cm-1": 11, "speed_km_per_s": 2.1, "lifetime_ps": 90, "percent_of_heat": 1.5}, {"branch": 3, "at": "q = (1/15, 0, 0)", "equivalent_wavevectors": 2, "frequency_cm-1": 26, "speed_km_per_s": 4.5, "lifetime_ps": 15, "percent_of_heat": 1.3}, {"branch": 2, "at": "q = (1/15, 2/5, 0)", "equivalent_wavevectors": 4, "frequency_cm-1": 28, "speed_km_per_s": 4.0, "lifetime_ps": 15, "percent_of_heat": 1.3}, {"branch": 2, "at": "q = (1/15, 1/5, 0)", "equivalent_wavevectors": 4, "frequency_cm-1": 23, "speed_km_per_s": 2.9, "lifetime_ps": 22, "percent_of_heat": 1.2}], "heat_capacity_weighted_anharmonic_linewidth_percent_of_frequency": 4.5, "that_linewidth_without_four_phonon_scattering_percent": 1.9, "cubic_forces_at_classical_thermal_displacements_percent_of_harmonic": 25, "four_phonon_percent_of_heat_carrying_phonons_scattering": 38, "tunnelling_percent_of_conductivity": 8}, "structure": {"cell": {"a": 3.981, "b": 12.082, "c": 5.595}, "sites": [["In", "2g", 0, 0.3412, 0], ["Ga", "1a", 0, 0, 0.0314], ["Ga", "2h", 0.5, 0.1656, 0.5267], ["As", "1c", 0.5, 0, 0.7796], ["As", "2g", 0, 0.1656, 0.2763], ["S", "1b", 0, 0.5, 0.2558], ["S", "2h", 0.5, 0.3339, 0.7208]], "relaxed_in": "r²SCAN+rVV10", "starting_structure": "a calculated one, made by putting other elements into a structure from the Materials Project or the Crystallography Open Database and relaxing it with the learned potential PET-OMat"}, "ground_state": {"method": "r²SCAN+rVV10", "program": "dft", "energy_above_hull_meV_per_atom": 35, "magnetic_order": "none"}, "notes_on_the_results": {"notes": ["The conductivity would be 136% higher without four-phonon scattering, and 2% lower in the relaxation-time approximation. The rise without four-phonon scattering is more than those collisions' share suggests, partly since it rests on modes with little other scattering, which are sampled coarsely.", "Our own correction for the longest sound waves, which phono3py's mesh samples poorly, gives 8% of the conductivity.", "The grains' walls are taken to scatter every phonon. The conductivity in grains includes 0.16 W/(m K) of tunnelling, which was calculated again with the walls' scattering added to the modes' widths. The values by axis within one grain include tunnelling.", "Tunnelling isn't calculated again for the mean values without four-phonon scattering and with one isotope of each element, but is held at 0.16 W/(m K).", "By the fitted force constants, the lowest optical mode at Γ is 33 cm⁻¹, moving the atoms mostly along a, with 94% of its kinetic energy on S (94% on S1); and the lowest mode of the waves that double the cell, at q = (0, 1/2, 0), is 12 cm⁻¹, moving the atoms mostly along a, with 33% of its kinetic energy on As (22% on As2 and 11% on As1), 30% on Ga (20% on Ga2 and 10% on Ga1) and 29% on In. Under 40 cm⁻¹ the fit can be off by tens of cm⁻¹, and can hide a weak instability. A mode can be low because its atoms are heavy, so these shares needn't show which atom is held most loosely.", "At 600 K its phonons are strongly damped. Heat then also shifts their frequencies, which is left out, and can change the value by a third or more.", "In its harmonic spectrum, by frozen waves, a mode at Γ or on the zone's boundary is too soft, beside the calculation's noise, to be sure of its frequency or that it's real."]}, "run_times": {"this_property": ["Drawing of randomly displaced supercells: 1 s on 4 vCPUs (AMD EPYC).", "r²SCAN+rVV10 single point, 132 runs: from 7 s (33 atoms, 12 k-points) to 34 s (55 atoms, 12 k-points) on 16 vCPUs, summing to 33 min.", "r²SCAN DFPT permittivity and Born charges with their ground state (11 atoms, 100 k-points, 352-point k-mesh for the density and further k-points of its own for the field's response): 4.5 min on 4 vCPUs (AMD EPYC 9R45).", "phono3py and FourPhonon, phonon Boltzmann transport with three-phonon scattering and randomly sampled four-phonon processes, after a fit of force constants to given forces (11 atoms, 825 three-phonon q-points): 3.2 min on 16 vCPUs (AMD EPYC).", "Together these used 9.9 vCPU-hours."]}}